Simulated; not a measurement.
{"formula": "RbCaNpCl6", "space_group": "P-31c", "property": "orbital make-up of the electronic states", "method": {"name": "r²SCAN+U (U = 1 eV on Np), with Löwdin's projections of the states", "program": "dft", "known_error": "We haven't tested it with a U on an f shell, and without a U another choice of orbitals often changes a share by 10 to 60% of itself, and typically moves a centre by 0.1 eV, or by 0.3 for an early metal's d and 0.7 for a metal's p."}, "notes": ["The DFT code projects the states on free atoms' orbitals, made orthogonal by Löwdin's method, and our own script averages over energy, so counts and shares are approximate.", "A shell's centre is the mean energy of the middle 80% of its filled states, over all its element's atoms, and its marks are the means around their 10% and 90% points. Its count includes its share of the bonds, so a formally empty shell has one too.", "Energies are from the valence-band top, and states are counted down to −12 eV, or −17 for Rb 4p, Np 6d and Cl 3p. A shell may have gaps between its marks, so its centre is a mean and needn't be a level. Weight in a distant band can pull a mark far out, and the centre too.", "The U lowers the filled states of the shell that it acts on and raises the empty ones, so these figures depend on its size.", "In reality the 5f states of Np are much changed by spin–orbit coupling and by correlation, which are left out, so their figures are only a rough guide.", "The shares of the highest filled and the lowest empty state are means over any states that are degenerate with them. Those within 0.3 eV can differ, since a flatter band nearby can outweigh that state.", "The rest of the states lies in shells that aren't named, such as most elements' outer s, or in no orbital, as between the atoms. Most metals' empty p shells aren't projected on, so their neighbours' counts and shares take in part of that weight.", "The empty d shell of Ca is projected on for the shares, and not for the counts.", "The d shells of Ca and Np are wide enough to take in part of the neighbours' states, so their weight in the filled states can be too high.", "These states are calculated without spin–orbit coupling, which would split Rb 4p.", "The remaining notes are on the crystal's structure and ground state.", "The ground state's moments on neptunium are the spins alone, without the orbital moments that spin–orbit coupling brings. The real moments on neptunium, and their order, may be quite different, or they may vanish.", "With spin–orbit coupling a gap in r²SCAN+U is usually too narrow, so it needn't be nearer the real one than the gap without.", "r²SCAN+U can choose the wrong magnetic order, or give one to a crystal that really has none."], "caution": "The crystal's structure or ground state is in some doubt; see the notes after the results.", "structure": {"cell": {"a": 7.265, "c": 13.804}, "sites": [["Rb", "2b", 0, 0, 0], ["Ca", "2c", "1/3", "2/3", 0.25], ["Np", "2d", "2/3", "1/3", 0.25], ["Cl", "12i", -0.0028, 0.3685, 0.6405]], "relaxed_in": "r²SCAN+U (U = 1 eV on Np)", "starting_structure": "a calculated one from the Alexandria database"}, "values": {"filled_shells": {"Rb 4p": {"electrons_per_atom": 6.0, "centre_eV": -10.24, "lower_mark_eV": -10.3, "upper_mark_eV": -10.2}, "Np 6d": {"electrons_per_atom": 1.6, "centre_eV": null, "lower_mark_eV": null, "upper_mark_eV": -3.0}, "Np 5f": {"electrons_per_atom": 4.2, "centre_eV": -0.21, "lower_mark_eV": -1.9, "upper_mark_eV": 0.0}, "Cl 3p": {"electrons_per_atom": 5.6, "centre_eV": -3.02, "lower_mark_eV": -3.8, "upper_mark_eV": -2.4}}, "shares_within_0.3_eV_of_the_valence_band_top_percent": {"Np 5f": 91, "Cl 3p": 8, "the rest": 1}, "shares_within_0.3_eV_of_the_conduction_band_bottom_percent": {"Np 5f": 96, "Cl 3p": 2, "the rest": 1}, "shares_of_the_highest_filled_state_percent": {"Np 5f": 85, "Cl 3p": 14, "the rest": 1}, "shares_of_the_lowest_empty_state_percent": {"Np 5f": 97, "Cl 3p": 1, "Ca 3d": 1, "the rest": 1}, "other_spins_edge_below_the_valence_band_top_eV": 2.3, "other_spins_edge_above_the_conduction_band_bottom_eV": 0.84, "top_and_bottom_have_opposite_spins": false}, "ground_state": {"method": "r²SCAN+U", "program": "dft", "energy_above_hull_meV_per_atom": 41, "magnetic_order": "ferromagnetic", "kind_of_order_is_decided_in_this_method": false}, "notes_on_the_results": {"notes": ["Part of Np 6d lies far down, among the s bands, which pull its lower mark down to −15.2 eV, and can pull its centre too, which comes out at −5.55 eV, so neither is given as a value.", "The highest energy at which Rb 4p holds most of the states is −10.22 eV, and the next band begins 6.10 eV above that.", "The remaining notes are on the crystal's structure and ground state.", "The magnetic order is undecided, since the lowest states are too close to rank with confidence. The spins lie 7.3 Å or more apart and hardly couple, so they would be paramagnetic at all but the lowest temperatures.", "The electrons with a U may settle in several states, and this is the lowest that a search found in this cell."]}, "run_times": {"this_property": ["r²SCAN+U single point with density of states, 2 runs (18 atoms, 48 k-points, 324-point k-mesh for the density of states, spin-polarised): 60 to 85 s each on 16 vCPUs.", "Of these, the runs added for the analysis of the shells (methods run: r²SCAN+U) used 23 vCPU-minutes.", "Of these, the runs added for the analysis of the band edges (methods run: r²SCAN+U) used 16 vCPU-minutes.", "A calculation may also rest on runs that weren't added for it."]}}